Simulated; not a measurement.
{"formula": "La2Pd6GaB", "space_group": "Pmmn", "property": "plasma frequency and Fermi velocity", "method": {"name": "r²SCAN", "program": "The DFT code and BoltzTraP2 26.3.1", "known_error": "In our tests on 28 metals, its plasma frequencies missed the measured ones by 13% in the median and were mostly too high, most of all in the magnets Fe and FeSn, at 1.7 and 2.6 times the measured."}, "notes": ["BoltzTraP2 interpolated the bands from 1728 irreducible k-points. The sums over the Fermi surface are at 300 K, without spin–orbit coupling. The plasma frequency is Drude's, unscreened. All electrons are taken to have one mean free path λ, which isn't calculated. Correlations that make electrons heavier are left out."], "structure": {"origin_choice": 2, "cell": {"a": 5.764, "b": 8.735, "c": 7.316}, "sites": [["La", "4e", 0.25, 0.5301, 0.2169], ["Pd", "4e", 0.25, 0.5084, 0.6521], ["Pd", "4f", 0.0135, 0.25, 0.5122], ["Pd", "4f", 0.5057, 0.25, 0.1028], ["Ga", "2a", 0.25, 0.25, 0.8221], ["B", "2b", 0.25, 0.75, 0.6848]], "relaxed_in": "r²SCAN", "starting_structure": "a calculated one from the Alexandria database"}, "values": {"plasma_frequency_eV": 2.73, "rms_fermi_velocity_1e5_m_per_s": 3.51, "resistivity_times_mean_free_path_1e-16_ohm_m2": 25.3, "lowest_plasma_frequency_eV": 2.6, "highest_plasma_frequency_eV": 2.91, "resistivity_times_mean_free_path_along_best_axis_1e-16_ohm_m2": 23.2, "resistivity_times_mean_free_path_along_worst_axis_1e-16_ohm_m2": 27.7}, "ground_state": {"method": "r²SCAN", "program": "dft", "energy_above_hull_meV_per_atom": 68, "magnetic_order": "none"}, "notes_on_the_results": {"notes": ["The plasma frequency is 2.91 eV along b, 2.66 along c and 2.60 along a, with a root mean square of 2.73. On their own k-mesh, these sums have 0.42 states per eV and atom at the Fermi level.", "The resistivity times λ is 23.2 × 10⁻¹⁶ Ω m² along b, 25.3 along c and 27.7 along a, with a harmonic mean of 25.3."]}, "run_times": {"this_property": ["r²SCAN single point with band energies, 12 runs (20 atoms, 120 k-points): from 13 s (bands at 45 k-points) to 2.4 min (bands at 320 k-points) on 16 vCPUs, summing to 15 min.", "BoltzTraP2, band interpolation and Boltzmann transport, 5 runs (20 atoms, 8 bands): from 4 s (112 irreducible k-points) to 26 s (1,728 irreducible k-points) on 4 vCPUs (AMD EPYC), summing to 48 s.", "Together these used 4.0 vCPU-hours."]}}